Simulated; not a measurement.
{"formula": "Zr2TiAg", "space_group": "P4/mmm", "property": "surface energy and work function", "of": {"face": "(1 0 0)", "terminations": ["2 Zr, with TiAg at 1.55 Å beneath it as cut", "TiAg, with 2 Zr at 1.55 Å beneath it as cut"]}, "method": {"name": "r²SCAN on a slab", "program": "dft", "known_error": "In our r²SCAN tests, work functions were 0.2 eV too low on average and up to 0.7 (37 faces of 16 crystals), and five elements' mean surface energies within 21% of measurement; compounds' are untested."}, "notes": ["The surface stress is rough: in our test on one face of a metal, it went from 0.8 to 1.9 N/m with the mesh and the thickness.", "The slab's two sides differ, so its energy and stress are their means, and any pair of numbers is in the order of the terminations.", "The slab is bare and stoichiometric. A learned potential (PET-OMat) chose its cut and starting positions, from which r²SCAN relaxed it, with its middle held. A reconstruction may have been missed, and no other thickness was tried."], "values": {"mean_surface_energy_J_per_m2": 1.8, "work_function_eV": [3.3, 3.65], "mean_tensile_surface_stress_averaged_over_directions_N_per_m": 2.1, "outer_atoms_move_out_from_slab_middle_A": [{"Zr": -0.06}, {"Ti": -0.19, "Ag": -0.08}]}, "structure": {"cell": {"a": 3.105, "c": 8.33}, "sites": [["Zr", "2g", 0, 0, 0.2456], ["Ti", "1c", 0.5, 0.5, 0], ["Ag", "1d", 0.5, 0.5, 0.5]], "relaxed_in": "r²SCAN", "starting_structure": "a calculated one from the Alexandria database", "slab": {"atoms": 20, "thickness_A": 15.5, "surface_cell": {"a": 3.11, "b": 8.33, "gamma": 90.0}}}, "ground_state": {"method": "r²SCAN", "program": "dft", "energy_above_hull_meV_per_atom": 24, "magnetic_order": "none"}, "notes_on_the_results": {"notes": ["The cut breaks 15.5 Zr–Ag (3.05 Å), 15.5 Zr–Ti (3.00 Å), 7.7 Zr–Zr (3.11 Å), 3.9 Ag–Ag (3.11 Å) and 3.9 Ti–Ti (3.11 Å) bonds per nm², for the two new faces together.", "Another cut of this face gives 1.81 J/m²."]}, "run_times": {"this_property": ["The learned potential PET-OMat, first guess at the structure, which DFT may not use (4 atoms): 10 s on 4 vCPUs (AMD EPYC).", "The learned potential PET-OMat, screening and relaxations of candidate slabs, 3 runs (at most 112 atoms): from 20 s (1 face) to 82 s (14 faces) on 16 vCPUs, summing to 2.2 min.", "r²SCAN relaxation in a fixed cell (8 atoms, 144 k-points, cell with vacuum, 4 steps): 34 s on 4 vCPUs (Intel Xeon).", "r²SCAN relaxation in a fixed cell, 4 runs (cell with vacuum): from 42 s (20 atoms, 60 k-points, 6 steps) to 1.8 min (40 atoms, 36 k-points, 5 steps) on 16 vCPUs, summing to 4.9 min.", "r²SCAN single point, 5 runs: from 19 s (4 atoms, 2,592 k-points) to 50 s (8 atoms, 1,512 k-points) on 4 vCPUs (Intel Xeon), summing to 2.8 min.", "r²SCAN single point, 5 runs: from 15 s (8 atoms, 1,656 k-points) to 2.6 min (40 atoms, 72 k-points, cell with vacuum) on 16 vCPUs, summing to 6.3 min.", "Together these used 3.8 vCPU-hours.", "These runs were for 5 cuts of its faces together."]}}